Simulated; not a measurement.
{"formula": "Na2AgMnCl5", "space_group": "Cmc2_1", "property": "refractive index and optical absorption", "method": {"name": "r²SCAN+U by independent particles, moved to HSE06's gap, without excitons, local fields, phonons or spin–orbit coupling", "program": "dft", "known_error": "We have no test on magnets, and in our tests on 54 other crystals with direct gaps over 1.2 eV, it missed the refractive index measured below the gap by 3% on average."}, "notes": ["In a magnet one shift for all transitions is crude, and those within an ion's own shell, which colour many such crystals, are missing.", "The onsets share the error of HSE06's gap. We have no test on such salts of divalent manganese, and in our tests on ten ionic halides without moments, to which it gave 4 to 6 eV, HSE06 was 1.1 to 2.6 eV narrower than the measured band gap.", "The remaining notes are on the crystal's structure and ground state.", "In our tests on five chlorides and bromides, the gap in r²SCAN with a U was up to 1.5 eV too narrow.", "r²SCAN+U can choose the wrong magnetic order, or give one to a crystal that really has none."], "structure": {"cell": {"a": 3.831, "b": 16.116, "c": 13.787}, "sites": [["Na", "4a", 0, 0.0678, 0], ["Na", "4a", 0, 0.1427, 0.3907], ["Ag", "4a", 0, 0.4466, 0.2228], ["Mn", "4a", 0, 0.2456, 0.6244], ["Cl", "4a", 0, 0.0922, 0.5979], ["Cl", "4a", 0, 0.2472, 0.9895], ["Cl", "4a", 0, 0.269, 0.2481], ["Cl", "4a", 0, 0.3958, 0.6347], ["Cl", "4a", 0, 0.4867, 0.8865]], "relaxed_in": "r²SCAN+U (U = 1.7 eV on Mn)", "starting_structure": "a calculated one from the Alexandria database"}, "values": {"refractive_index_at_long_wavelengths": 1.72, "electronic_permittivity": 2.96, "refractive_index_at_589_nm": 1.75, "refractive_index_at_589_nm_by_polarisation": {"along a": 1.73, "along b": 1.76, "along c": 1.74}, "birefringence_at_long_wavelengths": 0.031, "birefringence_at_589_nm": 0.034, "abbe_number": 39, "onset_of_direct_absorption_at_1_per_μm_eV": 4.86, "onset_above_band_gap_eV": 0.58, "onset_of_direct_absorption_at_10_per_μm_eV": 5.93, "direct_absorption_at_589_nm_per_μm": 0, "efficiency_of_an_ideal_solar_cell_0.5_μm_thick_by_direct_absorption_percent": 0.0}, "ground_state": {"method": "r²SCAN+U", "program": "dft", "energy_above_hull_meV_per_atom": 37, "magnetic_order": "antiferromagnetic"}, "notes_on_the_results": {"notes": ["Every transition is moved up by 0.92 eV, which makes the least direct gap 4.49 eV, as in HSE06. The band gap in HSE06 is 4.29 eV, and without phonons nothing is absorbed between the two.", "The transition across r²SCAN+U's least direct gap is forbidden or nearly so: its Kane energy 2|p|²/m is under 0.01 eV. The first transition at that point whose mean Kane energy is 1 eV or more lies 1.73 eV higher.", "Direct absorption that is under 1 per μm, but can still matter in a thick piece, begins at the least direct gap of 4.49 eV.", "Some polarisation reaches 1 per μm at 4.69 eV, and at 5.13 eV all of them do, a spread of 0.45 eV. By axis, it is first reached at 4.69 eV along a, 5.13 eV along b and 4.94 eV along c."]}, "run_times": {"this_property": ["HSE06 single point with band energies (36 atoms, 8 k-points, bands at 4 k-points, spin-polarised): 2.0 min on 32 vCPUs (Intel Xeon).", "r²SCAN+U single point with independent-particle optics (36 atoms, 72 k-points, 350 bands, k·p interpolation between the k-points, spin-polarised): 6.5 min on 16 vCPUs (Intel Xeon).", "r²SCAN+U single point with independent-particle optics (36 atoms, 72 k-points, 1 k-point for the optics, 99 empty bands, spin-polarised): 6.5 min on 16 vCPUs (Intel Xeon).", "Together these used 4.5 vCPU-hours."]}}